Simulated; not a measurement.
{"what": "The passage of one N₂ molecule from the gas through monolayer 1H-WS₂ with two S vacancies, one in each face and as close as they can be.", "series": ["Gases through monolayer 1H-WS₂ with two S vacancies, one in each face and as close as they can be (the gas changes)", "N₂ through openings in monolayer 1H-WS₂ (the opening changes)", "N₂ through sheets with two chalcogen vacancies, one in each face and as close as they can be (the sheet changes)"], "method": "Plane-wave PAW DFT in VASP 6.6.1, with Gaussian smearing of 0.01 eV, and a correction of the energy for the cell's dipole. Structures, and every value that names no other method, are from r²SCAN+rVV10 on Γ alone, at its own lattice constant. Structures, paths and vibrations are on quicker settings (450 eV, coarser grids and softer datasets), and the values under energies are single points at 500 eV. At each minimum and top the next lower total moment was tried too. So was the next higher, if the free guest and the empty sheet have that much, if moments were opposed, or if the gap for turning a spin was under 1.2 eV. Where a low-lying state had two or more unpaired electrons on separate atoms, one start with those opposed was tried as well. The values of HSE06+D3(BJ), rev-vdW-DF2, RPBE+D3(0) are single points at those structures, from r²SCAN+rVV10's lowest spin state and any of another total within 0.4 eV, and not their own minima or saddles. D3 is added by the library dftd3, with no three-body term. Each value under energies includes the change that r²SCAN+rVV10 gave on a shifted 2×2 k-mesh. The periodic cell is neutral, with one guest, and the sheet free-standing, with no substrate or field. Spin is collinear, with no spin–orbit coupling. Energies are static, with no zero-point or thermal terms, except where they say so.", "search": "The learned potential PET-MAD-S 1.6 proposed the structures. It relaxed the gas from 36 random places and turns within the sheet, each at a fixed height and within 2.0 Å of the defect's middle, and from ten above it. From 6 of the lowest of those in which the gas and the sheet stayed whole, it pulled the gas out to both sides, which gave 6 whole ways through. r²SCAN+rVV10 followed the lowest from end to end, by our own optimiser: each image was relaxed across the path, with a spring to its proposed place, and the saddles of any highest humps were then converged with no spring. A saddle's order was tested only in the gas's own vibrations. Minima were relaxed in r²SCAN+rVV10 with every atom free and the cell fixed. No way was tried on which the gas comes out in pieces or changes atoms with the sheet, and reactions weren't searched for, so a lower route or minimum may exist.", "lab_check": "This kind missed four of its five marks against measurements, in r²SCAN+rVV10, one of them only for want of two rates. The barriers out of bilayer silica's cage for Ar, Kr and Xe are 1% under, 11% over and 22% over those that we infer from release temperatures on Ru (Zhong et al., Adv. Funct. Mater. 29, 1806583), so their rise from Ar to Xe is 57% too steep. Ten wells on graphene are 19% deeper in all than values scaled from graphite's, and neon's twice as deep. Three wells' heights are within 4%. Of twelve measured limits on rates through perfect sheets, ten are met, and for two we have no rate. We found no measured barrier for a known vacancy, boundary or hole, so those are unchecked.", "known_errors": "The search can miss a lower path or minimum. Eight random cases were searched again, harder and from another seed: seven gave the same within 2 meV, and one a top 16% higher. In cells 1.8 times as large, three cases on graphene and h-BN had tops and wells within 7%. The other functionals are at the main one's lattice constant, so part of their spread is strain. In graphene and h-BN, RPBE gains about 0.8 eV for each Å by which the sheet's bonds lengthen in all, which can be most of a low barrier, and rev-vdW-DF2 a third of that. On the chalcogenides that turns the relaxations' noise into up to 0.01 eV, or all of helium's well. ", "definitions": "Energies count from the free, relaxed gas and the empty sheet, unless they say otherwise. The path runs from above the sheet to below it. A height is that of the gas's centre of mass over the sheet's middle plane, as that lies about the opening. A well is a minimum in which the gas is whole, and none of its atoms lies within 1.2 times their covalent radii's sum of one of the sheet's. A minimum that fails that test counts as bonded, but for a noble gas's. The energy that is simply called the well's is that of the lowest before the path's first hump, or where the faces are alike, of any deeper one after its last, whose mirror image would come first. One within the opening is any between the first and last humps, and can lie outside the sheet. The contacts are the shortest, and the tightest for the atoms' covalent radii, and needn't be whole shells. An element's widening is the mean move, away from the gas and within the sheet's plane, of its atom that is nearest to the gas and any up to 0.3 Å further. A tilt is the angle of the molecule's axis from the upward normal.", "empty_sheet": {"cell": "W27S52", "lattice_constant_A": 3.175, "faces_are_alike": true, "widest_straight_channel_radius_to_the_nuclei_A": 1.74, "cell_moment_muB": 0, "gap_between_the_cells_levels_at_Γ_eV": {"r²SCAN+rVV10": 1.37, "HSE06+D3(BJ)": 1.82}, "about": "It was relaxed from the lowest form that an earlier search, in our DFT code, had found from starts near the plain cut. One whose atoms have hopped to other sites could be lower.", "largest_move_as_the_opening_relaxed_A": 0.2}, "free_gas": {"bonds_A": ["N–N 1.098"], "moment_muB": 0}, "outcome": "The top isn't a saddle, but the lowest point nearby at which the states of 0 and 2 μB cross in r²SCAN+rVV10, so this path changes its total spin there, and no rate is given. Only those two were calculated there. Each functional's energy is the mean of the two, with the weights at which r²SCAN+rVV10's forces cancel, and the top's moments, gaps and charge are those of the state of 0 μB. The gas bonds to the opening on its way, so it may stay there, and block it or react further, instead of passing. On the way one of the gas's own bonds stretches to 1.6 Å, and then forms again. The search met a minimum in which the gas has broken, 2.50 eV under the free gas in r²SCAN+rVV10, which includes any change in the sheet's own form.", "energies": {"top_over_the_free_gas_eV": {"r²SCAN+rVV10": 1.06, "HSE06+D3(BJ)": 1.16, "rev-vdW-DF2": 0.93, "RPBE+D3(0)": 1.24}, "well_over_the_free_gas_eV": {"r²SCAN+rVV10": -0.149, "HSE06+D3(BJ)": -0.206, "rev-vdW-DF2": -0.148, "RPBE+D3(0)": -0.177}, "bonded_minimum_over_the_free_gas_eV": {"r²SCAN+rVV10": -2.5, "HSE06+D3(BJ)": -2.69, "rev-vdW-DF2": -2.39, "RPBE+D3(0)": -1.83}, "top_over_the_well_eV": {"r²SCAN+rVV10": 1.21, "HSE06+D3(BJ)": 1.37, "rev-vdW-DF2": 1.08, "RPBE+D3(0)": 1.42}}, "well_before_the_top": {"height_A": 4.16, "from_the_axis_A": 0.34, "tilt_degrees": 68, "own_bonds_A": ["N–N 1.099"], "closest_contacts_A": ["N to W 4.22", "N to S 3.66", "N to S 3.68", "N to W 4.29", "N to S 3.74", "N to W 4.34"], "bader_charge_e": -0.02, "largest_move_of_a_sheet_atom_A": 0.0, "cell_moment_muB": 0, "gap_between_the_cells_levels_at_Γ_eV": {"r²SCAN+rVV10": 1.37, "HSE06+D3(BJ)": 1.82}}, "bonded_minimum": {"height_A": 0.0, "from_the_axis_A": 0.0, "tilt_degrees": 0, "own_bonds_A": ["N–N 1.571"], "closest_contacts_A": ["N to W 2.04", "N to W 2.04", "N to W 2.04", "N to W 2.04", "N to W 2.04", "N to W 2.04"], "bader_charge_e": -1.85, "largest_move_of_a_sheet_atom_A": 0.25, "cell_moment_muB": 0, "gap_between_the_cells_levels_at_Γ_eV": {"r²SCAN+rVV10": 1.69, "HSE06+D3(BJ)": 2.11}}, "top_of_the_path": {"height_A": 2.05, "from_the_axis_A": 0.15, "tilt_degrees": 5, "own_bonds_A": ["N–N 1.172"], "closest_contacts_A": ["N to W 2.13", "N to W 2.32", "N to W 2.32"], "bader_charge_e": -0.68, "widening_A": {"W": 0.08}, "largest_move_of_a_sheet_atom_A": 0.14, "cell_moment_muB": 0, "gap_between_the_cells_levels_at_Γ_eV": {"r²SCAN+rVV10": 0.47, "HSE06+D3(BJ)": 1.05}, "energy_of_deforming_the_sheet_alone_eV": 0.34}, "path": {"about": "In r²SCAN+rVV10 on the quicker settings and the coarser mesh, with the smearing's entropy. Here energies count from the first image, in which the gas is already near the sheet, at about -0.10 eV from the free gas. The images include the saddles that were climbed. The others are only roughly relaxed, on springs, and can lie a few per cent over those. Of two humps that mirror each other only one was climbed. ", "images_height_A": [4.88, 4.43, 4.01, 3.71, 3.27, 2.72, 2.05, 2.04, 1.75, 1.06, 1.38, 1.02, 0.7, 0.44, 0.07, -0.21, -0.56, -0.85, -1.17, -1.56, -1.72, -1.98, -2.04, -2.81, -3.2, -3.58, -3.97, -4.43, -4.88], "images_eV": [0.0, -0.03, -0.04, 0.05, 0.38, 1.05, 1.1, 0.6, 0.72, 0.64, 0.55, 0.8, -1.12, -2.44, -2.13, -0.29, 0.81, 0.47, 1.03, 0.83, 0.51, 1.1, 1.03, 0.48, 0.09, -0.03, -0.03, 0.0], "images_tilt_degrees": [71, 69, 67, 52, 44, 21, 5, 3, 18, 43, 53, 43, 27, 7, 0, 0, 14, 34, 48, 53, 34, 2, 5, 26, 41, 51, 59, 61, 57], "images_cell_moment_muB": [0.0, 0.0, 0.0, 0.0, 0.0, 0.0, 0.0, 2.0, 2.0, 2.0, 0.0, 0.0, 2.0, 0.0, 0.0, 0.0, 0.0, 2.0, 0.0, 0.0, 2.0, 2.0, 0.0, 0.0, 0.0, 0.0, 0.0, 0.0, 0.0]}, "structures": {"about": "Cartesian positions in Å, from r²SCAN+rVV10, of the guest and then of 24 of the sheet's atoms about its way.", "cell": [[14.286, 8.248, 0.0], [-14.286, 8.248, 0.0], [0.0, 0.0, 17.0]], "empty": ["W 3.12 -1.80 0.00", "W 1.42 0.82 0.00", "S 3.06 0.02 1.55", "S 3.06 0.02 -1.55", "W 4.72 0.92 0.00", "W -1.42 0.82 0.00", "W -3.15 3.63 0.00", "S -1.54 2.64 1.55", "S -1.54 2.64 -1.55", "W 0.00 3.61 0.00", "S 1.54 2.64 1.55", "S 1.54 2.64 -1.55", "W 3.15 3.63 0.00", "W -1.56 -4.54 0.00", "W -3.12 -1.80 0.00", "S -1.51 -2.66 1.55", "S -1.51 -2.66 -1.55", "W 1.56 -4.54 0.00", "W 0.00 -1.64 0.00", "S 1.51 -2.66 1.55", "S 1.51 -2.66 -1.55", "W -4.72 0.92 0.00", "S -3.06 0.02 1.55", "S -3.06 0.02 -1.55"], "well_before_the_top": ["N -0.11 0.14 3.95", "N 0.73 -0.44 4.36", "W 3.12 -1.80 0.00", "W 1.42 0.82 0.00", "S 3.06 0.02 1.55", "S 3.06 0.02 -1.55", "W 4.72 0.92 0.00", "W -1.42 0.82 0.00", "W -3.15 3.63 0.00", "S -1.54 2.64 1.56", "S -1.54 2.64 -1.55", "W 0.00 3.60 0.00", "S 1.54 2.64 1.56", "S 1.54 2.64 -1.55", "W 3.15 3.63 0.00", "W -1.56 -4.54 0.00", "W -3.12 -1.80 0.00", "S -1.51 -2.65 1.55", "S -1.51 -2.66 -1.55", "W 1.56 -4.54 0.00", "W 0.00 -1.64 0.00", "S 1.51 -2.65 1.55", "S 1.51 -2.66 -1.56", "W -4.72 0.92 0.00", "S -3.06 0.02 1.55", "S -3.06 0.02 -1.55"], "bonded_minimum": ["N 0.00 0.00 -0.79", "N 0.00 0.00 0.78", "W 3.14 -1.82 0.00", "W 1.63 0.94 0.00", "S 3.16 0.01 1.58", "S 3.16 0.01 -1.58", "W 4.76 0.91 0.00", "W -1.63 0.94 0.00", "W -3.17 3.67 0.00", "S -1.59 2.73 1.58", "S -1.59 2.73 -1.58", "W 0.00 3.63 0.00", "S 1.59 2.73 1.58", "S 1.59 2.73 -1.58", "W 3.17 3.67 0.00", "W -1.59 -4.58 0.00", "W -3.14 -1.82 0.00", "S -1.57 -2.74 1.58", "S -1.57 -2.74 -1.58", "W 1.59 -4.58 0.00", "W 0.00 -1.89 0.00", "S 1.57 -2.74 1.58", "S 1.57 -2.74 -1.58", "W -4.76 0.91 0.00", "S -3.16 0.01 1.58", "S -3.16 0.01 -1.58"], "top_of_the_path": ["N -0.18 0.10 1.51", "N -0.08 0.04 2.68", "W 3.15 -1.82 0.01", "W 1.51 0.77 0.06", "S 3.14 -0.01 1.60", "S 3.07 0.01 -1.55", "W 4.73 0.91 0.00", "W -1.52 0.88 0.06", "W -3.17 3.65 0.01", "S -1.61 2.72 1.60", "S -1.55 2.68 -1.52", "W -0.01 3.62 0.04", "S 1.59 2.67 1.57", "S 1.53 2.63 -1.51", "W 3.16 3.63 0.00", "W -1.57 -4.55 0.00", "W -3.14 -1.80 0.04", "S -1.52 -2.71 1.57", "S -1.52 -2.64 -1.51", "W 1.58 -4.55 0.00", "W 0.09 -1.69 0.06", "S 1.58 -2.71 1.60", "S 1.53 -2.66 -1.55", "W -4.74 0.92 0.01", "S -3.16 0.03 1.60", "S -3.10 0.00 -1.52"]}, "run_times": ["r²SCAN+rVV10 relaxations of the perfect sheet's unit in VASP, at eight lattice constants (3 atoms): 508 s on 32 vCPUs (AMD EPYC).", "r²SCAN+rVV10 relaxation in VASP, with any trials of other spin states, 7 runs (79 to 81 atoms): 313 to 2,908 s each on 32 vCPUs (AMD EPYC, Intel Xeon).", "r²SCAN+rVV10 relaxation in VASP, with any trials of other spin states (2 atoms): 235 s on 8 vCPUs (AMD EPYC).", "a search for resting places and paths, by the learned potential PET-MAD-S 1.6 (81 atoms): 1,341 s on 8 vCPUs (AMD EPYC).", "r²SCAN+rVV10 relaxation of one image across its path, in VASP, 52 runs (81 atoms): 328 to 8,228 s each on 16 vCPUs (AMD EPYC, Intel Xeon).", "r²SCAN+rVV10 search for a saddle in VASP, which didn't settle, 2 runs (81 atoms): 19,207 to 20,473 s each on 32 vCPUs (AMD EPYC).", "r²SCAN+rVV10 search for the lowest crossing of two spin states, in VASP, 10 runs (81 atoms): 856 to 11,527 s each on 32 vCPUs (AMD EPYC, Intel Xeon).", "r²SCAN+rVV10 search for a saddle in VASP, with the guest's vibrations and any trials of other spin states there (81 atoms): 3,286 s on 32 vCPUs (AMD EPYC).", "single points in VASP, with any trials of other spin states, by r²SCAN+rVV10, rev-vdW-DF2, RPBE+D3(0), 5 runs (79 to 81 atoms): 3,102 to 12,318 s each on 16 vCPUs (AMD EPYC, Intel Xeon).", "single points in VASP, with any trials of other spin states, by r²SCAN+rVV10, HSE06+D3(BJ), 5 runs (79 to 81 atoms): 2,183 to 7,881 s each on 32 vCPUs (AMD EPYC, Intel Xeon).", "single points in VASP, with any trials of other spin states, by r²SCAN+rVV10 (79 atoms): 2,139 s on 16 vCPUs (AMD EPYC).", "the guest's vibrations by finite differences, in r²SCAN+rVV10, in VASP (2 atoms): 489 s on 8 vCPUs (AMD EPYC).", "single points in VASP, with any trials of other spin states, by r²SCAN+rVV10, rev-vdW-DF2, RPBE+D3(0) (2 atoms): 347 s on 8 vCPUs (AMD EPYC).", "single points in VASP, with any trials of other spin states, by r²SCAN+rVV10, HSE06+D3(BJ) (2 atoms): 272 s on 8 vCPUs (AMD EPYC).", "single points in VASP, with any trials of other spin states, by r²SCAN+rVV10 (2 atoms): 56 s on 8 vCPUs (AMD EPYC)."]}